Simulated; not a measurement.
{"formula": "BP", "space_group": "R-3m", "property": "band gap under pressure", "method": {"name": "r²SCAN, from cells of slightly less and more volume with the shape and atoms relaxed, at 0 K", "program": "dft", "known_error": "In our tests of r²SCAN on nine mostly stiff crystals without moments, the gap's dE/d ln V was on average 1.0 eV from the measured one and its dE/dP 7 meV per GPa, though a soft crystal's error per GPa can be many times that."}, "caution": "Some of these results are doubtful; see the notes after them.", "values": {"gap_slope_with_pressure_meV_per_GPa": -2.8, "gap_slope_with_log_volume_eV": 0.47, "least_direct_gap_slope_with_log_volume_eV": -0.88, "hydrostatic_bulk_modulus_GPa": 167}, "measured": ["Measured on BP (zinc blende, F-43m): bulk modulus 174 GPa (powder, 300 K, XRD in diamond anvil cell).", "Measured on BP (F-43m): bulk modulus 175 GPa (polycrystal, 298 K).", "Measured on BP (F-43m): bulk modulus 173 GPa."], "structure": {"cell": {"a": 3.213, "c": 15.731}, "sites": [["B", "6c", 0, 0, 0.0564], ["P", "6c", 0, 0, 0.43]], "relaxed_in": "r²SCAN", "starting_structure": "a calculated one from the Alexandria database"}, "ground_state": {"method": "r²SCAN", "program": "dft", "energy_above_hull_meV_per_atom": 107, "band_gap_eV": 0.98, "magnetic_order": "none"}, "notes_on_the_results": {"notes": ["With 2% less and more volume (steps of 0.02 in ln V), and the shape and atoms relaxed, the pressure changes by +3.48 and −3.21 GPa, which is a bulk modulus of 167 GPa. Each 1% of volume changes a by 0.33% and c by 0.34%.", "The r²SCAN gap changes by −10 meV when squeezed and by +9 meV when stretched, so dE/d ln V is 0.47 eV and dE/dP is −2.8 meV per GPa.", "The least direct gap changes by +16 meV when squeezed and by −19 meV when stretched, so its dE/d ln V is −0.88 eV and its dE/dP is 5.2 meV per GPa.", "A slope of under 1 eV in the volume is within the method's error, so even its sign is unsure.", "The remaining notes are on the crystal's structure and ground state.", "The crystal lies 107 meV per atom above another structure of this formula, a measured one (COD 9008835) in space group F-43m.", "At its size, the gap in r²SCAN is typically 20 to 40% too narrow, by our tests, and can be under half the real one."]}, "run_times": {"this_property": ["r²SCAN relaxation in a fixed cell, 5 runs (4 atoms, 864 k-points): from 7 s (3 steps) to 12 s (4 steps) on 4 vCPUs (Intel Xeon), summing to 48 s.", "r²SCAN single point with band energies, 3 runs (4 atoms): from 5 s (500 k-points, bands at 50 k-points) to 7 s (500 k-points, bands at 70 k-points) on 4 vCPUs (Intel Xeon), summing to 17 s.", "Together these used 4.3 vCPU-minutes."]}}